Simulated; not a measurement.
{"formula": "LaFeC", "space_group": "Fmmm", "property": "electron–phonon coupling and superconductivity", "method": {"name": "An attempt at harmonic phonons and their coupling to the electrons by linear response in r²SCAN, without spin–orbit coupling, and then at the isotropic Eliashberg equations, with an assumed μ* of 0.13, the conventional value (arXiv:cond-mat/9604124), which we take at the phonons' root mean square energy", "program": "dft", "known_error": "In our tests on 39 superconductors it gave 0.3 to 5.5 times the measured transition temperature, and typically 1.3 times, on 20 its λ was typically 1.5 times the value inferred from experiment, and a few metals that hardly superconduct, or don't, got transitions of up to 12 K."}, "notes": ["The second relaxation and the linear response have no dispersion forces.", "The remaining notes are on the crystal's structure and ground state.", "r²SCAN puts the magnetic metals Cr, Fe and Co too low in energy beside many of their compounds, so one that has been made can seem unstable, most of all where that element is among its competing phases.", "r²SCAN+rVV10 can give a metal moments that are too large, or that the real one lacks, and can choose the wrong order."], "caution": "The crystal's structure or ground state is in some doubt; see the notes after the results.", "structure": {"cell": {"a": 4.74, "b": 4.857, "c": 17.499}, "sites": [["La", "8i", 0, 0, 0.1072], ["Fe", "8f", 0.25, 0.25, 0.25], ["C", "8i", 0, 0, 0.3096]], "relaxed_in": "r²SCAN+rVV10", "starting_structure": "a guess, made by putting other elements into another crystal's structure, and relaxing or resizing it with learned potentials"}, "values": {"electron_phonon_coupling_lambda": null, "superconducting_temperature_K": null}, "ground_state": {"method": "r²SCAN+rVV10", "program": "dft", "energy_above_hull_meV_per_atom": 104, "magnetic_order": "antiferromagnetic"}, "notes_on_the_results": {"notes": ["No value is given. The ground state has moments, which a run in PBEsol didn't keep, and this calculation is of the crystal without them.", "Its Fermi surface has features that are too fine for the mesh. There were 3 runs, in which the phonons' mesh, the k-points and the Fermi surface's mesh stood for supercells of the following widths. At 15, 30 and 89 Å, the Fermi surface wasn't well resolved, and λ was 0.20. At 15, 30 and 119 Å, the Fermi surface wasn't well resolved, and λ was 0.21. At 15, 30 and 179 Å, the same happened. No larger mesh was tried, by our limits on a calculation's memory and time. The run's numbers follow all the same. They may be far off.", "The DFT code relaxed the crystal again in r²SCAN, where its volume is 0.7% larger, its cell's proportions change by 2% and its space group becomes I4/mmm. Linear response gave its harmonic phonons and their coupling to the electrons, on a mesh that stands for a supercell 15 Å wide. The electrons' smearing of 0.4 eV, with which the phonons were calculated, can hide a weak charge-density wave. For the sums over the Fermi surface, the phonons and their coupling were interpolated onto a much denser mesh.", "Coupling: λ = 0.21, with 0.49 states per eV per atom at r²SCAN's Fermi level. The phonons that couple have a logarithmic mean of 26.0 meV and a root mean square of 38.9 meV, so λ⟨ω²⟩ = 311 meV². That product goes inversely as the mass of the atoms that move, so it weighs light atoms most, and compares the strength of scattering only between crystals of like masses. The highest phonon is 71.4 meV.", "Phonons under 31.8 meV give half of λ. By wavevector, the 19% of the zone that couples most strongly gives half. The three lowest of the 18 branches give 15%. By the atoms that move, La gives 0.06, Fe gives 0.10 and C gives 0.05.", "Transition: the isotropic Eliashberg equations give none down to 0.1 K with an assumed repulsion of μ* = 0.13, or even 0.10.", "The coupling makes the electrons 1 + λ = 1.21 times as heavy, and with that their heat capacity over the temperature is γ = 4.18 mJ/(mol K²) per formula unit. The bands alone give a plasma energy of E = 1.7 eV and a Fermi speed of v = 0.20 × 10⁶ m/s, in the mean over directions. With no isotropic transition, no gap, penetration depth or coherence length is given.", "With an eighth of the points on the mesh for the Fermi surface, λ comes out within 1%. The density of states on the mesh for the Fermi surface is 11% above the converged one, so λ is probably about as much too high. The figure that is given for the states at the Fermi level is the converged one, and not the mesh's. These numbers are from the run at 15, 30 and 179 Å. The phonons were calculated directly at none of the wavevectors that would double the primitive cell, so an instability there could be missed.", "The remaining notes are on the crystal's structure and ground state.", "The crystal's relaxation moved far from the starting structure.", "The crystal's relaxation began in space group C2/m with 6 atoms in the primitive cell, and ended within 0.03 Å of the higher symmetry of space group Fmmm.", "The crystal's strongest bonds, judged by their lengths, formed layers before its relaxation, and now form a three-dimensional network.", "Another structure of this formula, one from Alexandria in space group C2/m, lies 15 meV per atom below the crystal."]}, "run_times": {"this_property": ["r²SCAN single point (6 atoms, 96 k-points): 4 s on 4 vCPUs (Intel Xeon).", "r²SCAN relaxation, 2 runs (6 atoms): 9 s (800 k-points, 2 steps) and 10 s (448 k-points, 6 steps) on 16 vCPUs (Intel Xeon).", "r²SCAN DFPT electron–phonon coupling with its ground state, Boltzmann resistivity and Eliashberg equations (6 atoms, 200 k-points, 25-point q-mesh, 5,400-point fine k- and q-mesh): 25 min on 16 vCPUs (Intel Xeon).", "r²SCAN DFPT electron–phonon coupling with its ground state, Boltzmann resistivity and Eliashberg equations, 2 runs (6 atoms, 200 k-points, 25-point q-mesh): 12 min (12,800-point fine k- and q-mesh) and 23 min (43,200-point fine k- and q-mesh) on 60 vCPUs (Intel Xeon).", "Together these used 42 vCPU-hours."]}}